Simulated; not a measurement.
{"formula": "RePO5", "space_group": "C2/c", "property": "magnetic ground state among collinear orders", "method": {"name": "r²SCAN", "program": "dft", "known_error": "On insulators without a U in our tests, it told rightly whether a magnet has a net moment or is an antiferromagnet in 124 of 135, missed measured ordered moments by 0.4 μB on average, and gave an order to 9 of 22 that really have none. Its competing phases and elements may have used one too. Put on one zero, their energies agreed within 0.13 meV per atom in nine of ten, but about one magnetic run in fifty ended in another state."}, "notes": ["The moments are spins alone, and a site's is that within a sphere whose radius is about 0.4 of its atom's shortest bond. That holds only a third to three quarters of a 4d or 5d ion's spin.", "A label such as O1 counts that element's sites, in the structure's order.", "The values with spin–orbit coupling rest on a further run, with no atom moved and the spins started along c. All the others leave it out.", "The magnetic orders were compared without spin–orbit coupling, which is strong on Re, and can change which is lowest."], "caution": "Some of these results are doubtful; see the notes after them.", "structure": {"cell": {"a": 12.215, "b": 12.767, "c": 5.254, "beta": 90.1}, "sites": [["Re", "8f", 0.1489, 0.0971, 0.2526], ["P", "8f", 0.1187, 0.2718, 0.7712], ["O", "4e", 0, 0.0794, 0.25], ["O", "4e", 0, 0.6767, 0.25], ["O", "8f", 0.1299, 0.2291, 0.0397], ["O", "8f", 0.1294, 0.1903, 0.5671], ["O", "8f", 0.1679, 0.0142, 0.9729], ["O", "8f", 0.1931, 0.3661, 0.7315]], "relaxed_in": "r²SCAN", "starting_structure": "a calculated one from the Materials Project"}, "values": {"magnetic_order": "antiferromagnetic", "kind_of_order_is_decided_in_this_method": true, "net_moment_μB_per_formula_unit": 0.0, "site_moments_μB": {"Re": [0.31, -0.31], "O1": [0.04, -0.04]}, "with_spin_orbit": {"sizes_of_spin_moments_μB": {"Re": 0.19}}, "without_it_on_the_same_k_points": {"sizes_of_spin_moments_μB": {"Re": 0.31}}, "list_of_orders": [{"order": "parallel spins on Re with the smaller Re opposed (0.2 μB on only half of the Re)", "energy_meV_per_magnetic_atom": -5.1}, {"order": "spins opposed in all of the Re–Re pairs at 3.61 Å, all at 3.64 Å and none at 5.32 Å (0.2 μB on Re)", "energy_meV_per_magnetic_atom": -4.7}, {"order": "parallel spins (0.1 μB on Re)", "energy_meV_per_magnetic_atom": -4.5}, {"order": "spins opposed in all of the Re–Re pairs at 3.61 Å, none at 3.64 Å and none at 5.32 Å", "energy_meV_per_magnetic_atom": -3.3}, {"order": "the ground state's order (spins opposed in all of the Re–Re pairs at 3.61 Å, none at 3.64 Å and all at 5.32 Å)", "energy_meV_per_magnetic_atom": -3.0}, {"order": "no moments", "energy_meV_per_magnetic_atom": 0}]}, "ground_state": {"method": "r²SCAN", "program": "dft", "energy_above_hull_meV_per_atom": 0}, "notes_on_the_results": {"notes": ["By their coarse meshes of k-points, the list's energies can be several meV off.", "Spins are opposed in all of the Re–Re pairs at 3.61 Å and in none at 3.64 Å. The spins form alternating (001) layers, 2.6 Å apart. The pairs that O bridges at over 140° are Re–O–Re at 3.61 Å (159°), all opposed; and Re–O–Re at 3.64 Å (166°), all parallel.", "No state is clearly lower than this one, of those found from 11 collinear starts. The list's distances and energies, per Re, are from rougher runs with fewer k-points, on the structure relaxed from parallel spins. With the two compared states relaxed and with the full k-points, this state lies 10.7 meV per Re below the state without moments.", "Without a U, the gap in r²SCAN of a compound with moments on an open d shell can be several times too narrow."]}}